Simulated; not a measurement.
{"material": "β-Al₀.₇₅In₀.₂₅GaO₃/β-Ga₂O₃ on β-Al₀.₇₅Ga₁.₂₅O₃(010)", "family": "junctions of β-Ga₂O₃'s alloys", "design": {"substrate": "beta-Al0.75Ga1.25O3", "face": "010", "first": "beta-Al0.75In0.25GaO3", "second": "beta-Ga2O3"}, "junction": "β-Al₀.₇₅In₀.₂₅GaO₃/β-Ga₂O₃ on β-Al₀.₇₅Ga₁.₂₅O₃(010)", "structure": "β-gallia", "substrate": "β-Al₀.₇₅Ga₁.₂₅O₃", "face": "(010)", "method": {"program": "dft", "version": "0.2.0 for most permittivities and relaxations of superlattices", "settings": "PAW at 520 eV. Each layer is relaxed in r²SCAN as a strained bulk crystal. Its band edges are those of a dielectric-dependent hybrid, which is PBE0 with its share of exact exchange set once to the inverse of the layer's electronic permittivity in r²SCAN. r²SCAN adds the shifts from a finer k-mesh and from spin–orbit coupling. The potentials at the atoms of an r²SCAN superlattice line up the two layers, whose middles are held while the interfaces relax, and the barriers are the mean of its two interfaces'."}, "check_against_measurements": {"summary": "The barrier for electrons was compared with 10 measured junctions of β-(Al,Ga)₂O₃ on β-Ga₂O₃ (Bhuiyan et al., 2020, 2021 and 2023; Wakabayashi et al., 2018), each a valence offset from photoemission plus measured gaps, with up to 52% Al, which was rounded to eighths. Its mean error was 0.07 eV in a value and 0.12 eV in a change between two junctions, but nine of the ten come from one laboratory and are uncertain by 0.15 to 0.2 eV, and four are on (100), which isn't offered here since its calculated value depends by up to 0.2 eV on where the alloy's cell is cut. The barrier for holes, on which the type of alignment rests, failed its check, and the face's effect, alloys with In or more Al, other substrates and the gaps are unchecked.", "properties": {"barrier for electrons": {"bar": "met", "least_change_taken_as_resolved": "0.2 eV"}}, "failed": {"barrier for holes": "an error in a change of 0.133 eV, against a bar of 0.06 and 0.125 for predicting no change"}}, "warnings": "An alloy is one small ordered cell, the interfaces are undoped, and the atoms don't vibrate. Whether a layer could be grown, or would relax its strain, separate or take another structure, is untested.", "definitions": "The barrier for electrons is the second layer's conduction edge less the first's, and that for holes is the first's valence edge less the second's. Of the four methods, the last is the result, and the only one that the check against measurements speaks of. The substrate only sets the lattice in the plane. Strain is positive under tension, against a lattice that in an alloy is interpolated linearly between calculated ones.", "barriers_from_the_first_layer_into_the_second_eV": {"r²SCAN": {"electrons": -0.486, "holes": 0.23}, "HSE06": {"electrons": -0.435, "holes": 0.219}, "dielectric-dependent hybrid": {"electrons": -0.515, "holes": 0.076}, "that hybrid with spin–orbit coupling": {"electrons": -0.516, "holes": 0.075}}, "calculated_alignment": "between straddling and staggered, as one barrier is under 0.1 eV", "layers": [{"material": "β-Al₀.₇₅In₀.₂₅GaO₃", "is_an_ordered_model_of_an_alloy": true, "strains_along_the_cell_vectors_in_the_plane_percent": [-0.9, -1.48], "principal_strains_in_the_plane_percent": [-1.82, -0.77], "strain_along_the_growth_percent": 0.31, "mean_bonds_A": {"In–O": 2.119, "Al–O": 1.938, "Ga–O in tetrahedra": 1.836}, "electronic_permittivity_r2scan": 3.48, "share_of_exact_exchange": 0.288, "orbitals_of_the_edges_r2scan": {"valence": {"O 2p": 0.982, "Ga 3d": 0.01}, "conduction": {"O 2s": 0.298, "O 2p": 0.074, "In 5s": 0.147, "Al 3s": 0.121, "Ga 4s": 0.347, "Ga 4p": 0.006}}, "gap_eV": {"r²SCAN": 3.417, "HSE06": 4.527, "dielectric-dependent hybrid": 5.643, "that hybrid with spin–orbit coupling": 5.644}, "structure_before_relaxing_A": {"symbols": ["O", "O", "O", "O", "O", "O", "O", "O", "O", "O", "O", "O", "In", "Al", "Al", "Al", "Ga", "Ga", "Ga", "Ga"], "cell": [[5.738, 0.0, 0.0], [-2.903396, 11.732079, 0.0], [0.0, 0.0, 3.060812]], "positions": [[0.15212, 1.935793, 0.0], [2.728206, 2.02965, 0.0], [0.034582, 5.819111, 0.0], [2.800022, 5.912968, 0.0], [0.106397, 9.70243, 0.0], [2.682484, 9.796286, 0.0], [4.25172, 0.046928, 1.530406], [1.558095, 3.83639, 1.530406], [4.134182, 3.930247, 1.530406], [-1.299578, 7.801833, 1.530406], [1.276508, 7.895689, 1.530406], [-1.417117, 11.685151, 1.530406], [2.949113, 3.988907, 0.0], [-0.114509, 7.743172, 0.0], [1.337189, 1.877133, 1.530406], [1.497415, 9.854947, 1.530406], [4.300404, 1.055887, 0.0], [-1.4658, 10.676192, 0.0], [-0.014102, 4.810153, 1.530406], [2.848706, 6.921927, 1.530406]]}, "structure_after_relaxing_A": {"symbols": ["O", "O", "O", "O", "O", "O", "O", "O", "O", "O", "O", "O", "In", "Al", "Al", "Al", "Ga", "Ga", "Ga", "Ga"], "cell": [[5.738, 0.0, 0.0], [-2.903396, 11.732079, 0.0], [0.0, 0.0, 3.046402]], "positions": [[0.154147, 1.784985, 0.0], [2.633471, 1.857868, 0.0], [0.082526, 5.959216, 0.0], [2.841569, 6.10794, 0.0], [0.123079, 9.702111, 0.0], [2.621952, 9.763288, 0.0], [4.238383, -0.061553, 1.523201], [1.440872, 3.721635, 1.523201], [4.325575, 3.874368, 1.523201], [-1.195248, 7.876865, 1.523201], [1.249466, 7.984117, 1.523201], [-1.471905, 11.649473, 1.523201], [2.942853, 4.005837, 0.0], [-0.06472, 7.817503, 0.0], [1.269588, 1.761385, 1.523201], [1.459105, 9.860312, 1.523201], [4.261719, 0.964655, 0.0], [-1.498555, 10.633109, 0.0], [0.041799, 4.928191, 1.523201], [2.890362, 7.129487, 1.523201]]}}, {"material": "β-Ga₂O₃", "is_an_ordered_model_of_an_alloy": false, "strains_along_the_cell_vectors_in_the_plane_percent": [-1.22, -1.37], "principal_strains_in_the_plane_percent": [-1.43, -1.21], "strain_along_the_growth_percent": 0.84, "mean_bonds_A": {"Ga–O": 1.988, "Ga–O in tetrahedra": 1.836}, "electronic_permittivity_r2scan": 3.75, "share_of_exact_exchange": 0.267, "orbitals_of_the_edges_r2scan": {"valence": {"O 2p": 0.985, "Ga 3d": 0.013}, "conduction": {"O 2s": 0.324, "O 2p": 0.011, "Ga 4s": 0.658, "Ga 4p": 0.007}}, "gap_eV": {"r²SCAN": 3.161, "HSE06": 4.311, "dielectric-dependent hybrid": 5.204, "that hybrid with spin–orbit coupling": 5.204}, "structure_before_relaxing_A": {"symbols": ["O", "O", "O", "O", "O", "O", "O", "O", "O", "O", "O", "O", "Ga", "Ga", "Ga", "Ga", "Ga", "Ga", "Ga", "Ga"], "cell": [[5.738, 0.0, 0.0], [-2.903396, 11.732079, 0.0], [0.0, 0.0, 3.063247]], "positions": [[0.15212, 1.935793, 0.0], [2.728206, 2.02965, 0.0], [0.034582, 5.819111, 0.0], [2.800022, 5.912968, 0.0], [0.106397, 9.70243, 0.0], [2.682484, 9.796286, 0.0], [4.25172, 0.046928, 1.531623], [1.558095, 3.83639, 1.531623], [4.134182, 3.930247, 1.531623], [-1.299578, 7.801833, 1.531623], [1.276508, 7.895689, 1.531623], [-1.417117, 11.685151, 1.531623], [2.949113, 3.988907, 0.0], [-0.114509, 7.743172, 0.0], [1.337189, 1.877133, 1.531623], [1.497415, 9.854947, 1.531623], [4.300404, 1.055887, 0.0], [-1.4658, 10.676192, 0.0], [-0.014102, 4.810153, 1.531623], [2.848706, 6.921927, 1.531623]]}, "structure_after_relaxing_A": {"symbols": ["O", "O", "O", "O", "O", "O", "O", "O", "O", "O", "O", "O", "Ga", "Ga", "Ga", "Ga", "Ga", "Ga", "Ga", "Ga"], "cell": [[5.738, 0.0, 0.0], [-2.903396, 11.732079, 0.0], [0.0, 0.0, 3.06445]], "positions": [[0.144521, 1.948609, 0.0], [2.720323, 2.024743, 0.0], [0.021279, 5.822645, 0.0], [2.813325, 5.909434, 0.0], [0.114281, 9.707337, 0.0], [2.690083, 9.783471, 0.0], [4.265023, 0.043394, 1.532225], [1.565979, 3.841297, 1.532225], [4.141781, 3.917431, 1.532225], [-1.307177, 7.814649, 1.532225], [1.268624, 7.890783, 1.532225], [-1.430419, 11.688685, 1.532225], [2.953961, 3.995037, 0.0], [-0.119357, 7.737042, 0.0], [1.332341, 1.871003, 1.532225], [1.502263, 9.861077, 1.532225], [4.296075, 1.054039, 0.0], [-1.461471, 10.67804, 0.0], [-0.009773, 4.812001, 1.532225], [2.844377, 6.920079, 1.532225]]}}], "superlattice": {"thicknesses_A": {"β-Al₀.₇₅In₀.₂₅GaO₃": 10.7, "β-Ga₂O₃": 10.7}, "atoms_held": [2, 5, 9, 12, 16, 19, 22, 25, 29, 32, 36, 39, 44, 47, 50, 53, 58, 61, 64, 67, 71, 74, 78, 81, 85, 88, 93, 96, 100, 103, 107, 110, 113, 116, 121, 124, 127, 130, 135, 138], "structure_before_relaxing_A": {"symbols": ["O", "O", "O", "O", "O", "O", "O", "O", "O", "O", "O", "O", "O", "O", "O", "O", "O", "O", "O", "O", "O", "O", "O", "O", "O", "O", "O", "O", "O", "O", "O", "O", "O", "O", "O", "O", "O", "O", "O", "O", "O", "O", "In", "In", "In", "In", "Al", "Al", "Al", "Al", "Al", "Al", "Al", "Al", "Al", "Al", "Ga", "Ga", "Ga", "Ga", "Ga", "Ga", "Ga", "Ga", "Ga", "Ga", "Ga", "Ga", "Ga", "Ga", "O", "O", "O", "O", "O", "O", "O", "O", "O", "O", "O", "O", "O", "O", "O", "O", "O", "O", "O", "O", "O", "O", "O", "O", "O", "O", "O", "O", "O", "O", "O", "O", "O", "O", "O", "O", "O", "O", "O", "O", "O", "O", "Ga", "Ga", "Ga", "Ga", "Ga", "Ga", "Ga", "Ga", "Ga", "Ga", "Ga", "Ga", "Ga", "Ga", "Ga", "Ga", "Ga", "Ga", "Ga", "Ga", "Ga", "Ga", "Ga", "Ga", "Ga", "Ga", "Ga", "Ga"], "cell": [[5.738, 0.0, 0.0], [-2.903396, 11.732079, 0.0], [0.0, 0.0, 21.387982]], "positions": [[0.154147, 1.784985, 0.0], [0.154147, 1.784985, 3.046402], [0.154147, 1.784985, 6.092804], [0.154147, 1.784985, 9.139206], [2.633471, 1.857868, 3.046402], [2.633471, 1.857868, 6.092804], [2.633471, 1.857868, 9.139206], [0.082526, 5.959216, 0.0], [0.082526, 5.959216, 3.046402], [0.082526, 5.959216, 6.092804], [0.082526, 5.959216, 9.139206], [2.841569, 6.10794, 3.046402], [2.841569, 6.10794, 6.092804], [2.841569, 6.10794, 9.139206], [0.123079, 9.702111, 0.0], [0.123079, 9.702111, 3.046402], [0.123079, 9.702111, 6.092804], [0.123079, 9.702111, 9.139206], [2.621952, 9.763288, 3.046402], [2.621952, 9.763288, 6.092804], [2.621952, 9.763288, 9.139206], [1.334987, 11.670526, 1.523201], [1.334987, 11.670526, 4.569603], [1.334987, 11.670526, 7.616005], [1.440872, 3.721635, 1.523201], [1.440872, 3.721635, 4.569603], [1.440872, 3.721635, 7.616005], [1.440872, 3.721635, 10.662407], [4.325575, 3.874368, 1.523201], [4.325575, 3.874368, 4.569603], [4.325575, 3.874368, 7.616005], [-1.195248, 7.876865, 1.523201], [-1.195248, 7.876865, 4.569603], [-1.195248, 7.876865, 7.616005], [-1.195248, 7.876865, 10.662407], [1.249466, 7.984117, 1.523201], [1.249466, 7.984117, 4.569603], [1.249466, 7.984117, 7.616005], [-1.471905, 11.649473, 1.523201], [-1.471905, 11.649473, 4.569603], [-1.471905, 11.649473, 7.616005], [-1.471905, 11.649473, 10.662407], [2.942853, 4.005837, 0.0], [2.942853, 4.005837, 3.046402], [2.942853, 4.005837, 6.092804], [2.942853, 4.005837, 9.139206], [-0.06472, 7.817503, 3.046402], [-0.06472, 7.817503, 6.092804], [-0.06472, 7.817503, 9.139206], [1.269588, 1.761385, 1.523201], [1.269588, 1.761385, 4.569603], [1.269588, 1.761385, 7.616005], [1.459105, 9.860312, 1.523201], [1.459105, 9.860312, 4.569603], [1.459105, 9.860312, 7.616005], [1.459105, 9.860312, 10.662407], [4.261719, 0.964655, 0.0], [4.261719, 0.964655, 3.046402], [4.261719, 0.964655, 6.092804], [4.261719, 0.964655, 9.139206], [-1.498555, 10.633109, 3.046402], [-1.498555, 10.633109, 6.092804], [-1.498555, 10.633109, 9.139206], [0.041799, 4.928191, 1.523201], [0.041799, 4.928191, 4.569603], [0.041799, 4.928191, 7.616005], [2.890362, 7.129487, 1.523201], [2.890362, 7.129487, 4.569603], [2.890362, 7.129487, 7.616005], [2.890362, 7.129487, 10.662407], [0.144521, 1.948609, 12.194632], [0.144521, 1.948609, 15.259082], [0.144521, 1.948609, 18.323532], [2.720323, 2.024743, 12.194632], [2.720323, 2.024743, 15.259082], [2.720323, 2.024743, 18.323532], [2.720323, 2.024743, 0.0], [0.021279, 5.822645, 12.194632], [0.021279, 5.822645, 15.259082], [0.021279, 5.822645, 18.323532], [2.813325, 5.909434, 12.194632], [2.813325, 5.909434, 15.259082], [2.813325, 5.909434, 18.323532], [2.813325, 5.909434, 0.0], [0.114281, 9.707337, 12.194632], [0.114281, 9.707337, 15.259082], [0.114281, 9.707337, 18.323532], [2.690083, 9.783471, 12.194632], [2.690083, 9.783471, 15.259082], [2.690083, 9.783471, 18.323532], [2.690083, 9.783471, 0.0], [4.265023, 0.043394, 10.662407], [4.265023, 0.043394, 13.726857], [4.265023, 0.043394, 16.791307], [4.265023, 0.043394, 19.855757], [1.565979, 3.841297, 13.726857], [1.565979, 3.841297, 16.791307], [1.565979, 3.841297, 19.855757], [4.141781, 3.917431, 10.662407], [4.141781, 3.917431, 13.726857], [4.141781, 3.917431, 16.791307], [4.141781, 3.917431, 19.855757], [-1.307177, 7.814649, 13.726857], [-1.307177, 7.814649, 16.791307], [-1.307177, 7.814649, 19.855757], [1.268624, 7.890783, 10.662407], [1.268624, 7.890783, 13.726857], [1.268624, 7.890783, 16.791307], [1.268624, 7.890783, 19.855757], [-1.430419, 11.688685, 13.726857], [-1.430419, 11.688685, 16.791307], [-1.430419, 11.688685, 19.855757], [2.953961, 3.995037, 12.194632], [2.953961, 3.995037, 15.259082], [2.953961, 3.995037, 18.323532], [-0.119357, 7.737042, 12.194632], [-0.119357, 7.737042, 15.259082], [-0.119357, 7.737042, 18.323532], [-0.119357, 7.737042, 0.0], [1.332341, 1.871003, 10.662407], [1.332341, 1.871003, 13.726857], [1.332341, 1.871003, 16.791307], [1.332341, 1.871003, 19.855757], [1.502263, 9.861077, 13.726857], [1.502263, 9.861077, 16.791307], [1.502263, 9.861077, 19.855757], [4.296075, 1.054039, 12.194632], [4.296075, 1.054039, 15.259082], [4.296075, 1.054039, 18.323532], [-1.461471, 10.67804, 12.194632], [-1.461471, 10.67804, 15.259082], [-1.461471, 10.67804, 18.323532], [-1.461471, 10.67804, 0.0], [-0.009773, 4.812001, 10.662407], [-0.009773, 4.812001, 13.726857], [-0.009773, 4.812001, 16.791307], [-0.009773, 4.812001, 19.855757], [2.844377, 6.920079, 13.726857], [2.844377, 6.920079, 16.791307], [2.844377, 6.920079, 19.855757]]}, "structure_after_relaxing_A": {"symbols": ["O", "O", "O", "O", "O", "O", "O", "O", "O", "O", "O", "O", "O", "O", "O", "O", "O", "O", "O", "O", "O", "O", "O", "O", "O", "O", "O", "O", "O", "O", "O", "O", "O", "O", "O", "O", "O", "O", "O", "O", "O", "O", "In", "In", "In", "In", "Al", "Al", "Al", "Al", "Al", "Al", "Al", "Al", "Al", "Al", "Ga", "Ga", "Ga", "Ga", "Ga", "Ga", "Ga", "Ga", "Ga", "Ga", "Ga", "Ga", "Ga", "Ga", "O", "O", "O", "O", "O", "O", "O", "O", "O", "O", "O", "O", "O", "O", "O", "O", "O", "O", "O", "O", "O", "O", "O", "O", "O", "O", "O", "O", "O", "O", "O", "O", "O", "O", "O", "O", "O", "O", "O", "O", "O", "O", "Ga", "Ga", "Ga", "Ga", "Ga", "Ga", "Ga", "Ga", "Ga", "Ga", "Ga", "Ga", "Ga", "Ga", "Ga", "Ga", "Ga", "Ga", "Ga", "Ga", "Ga", "Ga", "Ga", "Ga", "Ga", "Ga", "Ga", "Ga"], "cell": [[5.738, 0.0, 0.0], [-2.903396, 11.732079, 0.0], [0.0, 0.0, 21.387982]], "positions": [[0.137211, 1.854064, 0.055897], [0.152144, 1.803312, 3.059107], [0.154147, 1.784985, 6.092804], [0.123785, 1.844474, 9.087033], [2.63315, 1.859116, 3.063743], [2.633471, 1.857868, 6.092804], [2.653989, 1.873961, 9.08529], [0.041325, 5.853598, -0.032718], [0.07448, 5.94434, 3.039872], [0.082526, 5.959216, 6.092804], [0.049321, 5.918109, 9.166984], [2.83082, 6.090493, 3.065115], [2.841569, 6.10794, 6.092804], [2.815797, 6.080533, 9.116233], [0.12503, 9.731767, 0.054579], [0.124066, 9.709218, 3.060655], [0.123079, 9.702111, 6.092804], [0.120372, 9.694658, 9.140588], [2.623492, 9.771785, 3.066227], [2.621952, 9.763288, 6.092804], [2.613953, 9.7891, 9.122524], [1.341585, 11.67738, 1.539182], [1.334987, 11.670526, 4.569603], [1.327849, 11.663873, 7.608777], [1.463183, 3.725354, 1.515451], [1.440872, 3.721635, 4.569603], [1.457155, 3.729811, 7.629218], [1.511646, 3.808588, 10.769219], [4.315266, 3.85374, 1.501211], [4.325575, 3.874368, 4.569603], [4.319226, 3.885859, 7.632433], [-1.227448, 7.874868, 1.59608], [-1.195248, 7.876865, 4.569603], [-1.194548, 7.869055, 7.613923], [-1.252363, 7.844252, 10.60702], [1.25191, 7.978785, 1.588856], [1.249466, 7.984117, 4.569603], [1.24719, 7.976138, 7.615276], [-1.473277, 11.673847, 1.53949], [-1.471905, 11.649473, 4.569603], [-1.474955, 11.656133, 7.615991], [-1.449439, 11.646385, 10.659698], [2.962077, 4.008108, -0.051343], [2.949749, 4.002955, 3.040977], [2.942853, 4.005837, 6.092804], [2.96915, 4.002619, 9.190336], [-0.058627, 7.809784, 3.068088], [-0.06472, 7.817503, 6.092804], [-0.068007, 7.79155, 9.133374], [1.286672, 1.783766, 1.555258], [1.269588, 1.761385, 4.569603], [1.283877, 1.776082, 7.593974], [1.455692, 9.861101, 1.561278], [1.459105, 9.860312, 4.569603], [1.457998, 9.854334, 7.609246], [1.461423, 9.856628, 10.637526], [4.271491, 0.984451, 0.031692], [4.265519, 0.974233, 3.058179], [4.261719, 0.964655, 6.092804], [4.265485, 0.955555, 9.125487], [-1.497042, 10.633771, 3.050259], [-1.498555, 10.633109, 6.092804], [-1.49558, 10.627579, 9.131486], [0.042394, 4.890552, 1.530828], [0.041799, 4.928191, 4.569603], [0.050219, 4.921008, 7.618509], [2.872415, 7.112472, 1.546213], [2.890362, 7.129487, 4.569603], [2.890964, 7.121666, 7.615992], [2.858904, 7.032797, 10.675688], [0.128826, 1.879913, 12.199388], [0.144521, 1.948609, 15.259082], [0.144051, 1.901588, 18.319142], [2.708371, 2.002911, 12.198722], [2.720323, 2.024743, 15.259082], [2.705236, 2.004772, 18.324204], [2.651247, 1.877125, 0.060092], [0.050213, 5.881779, 12.22841], [0.021279, 5.822645, 15.259082], [0.041765, 5.866622, 18.292627], [2.824436, 5.944238, 12.170785], [2.813325, 5.909434, 15.259082], [2.821095, 5.925628, 18.342094], [2.827243, 6.092468, 0.028457], [0.123145, 9.720645, 12.146488], [0.114281, 9.707337, 15.259082], [0.118823, 9.721927, 18.311125], [2.647553, 9.766534, 12.122045], [2.690083, 9.783471, 15.259082], [2.687371, 9.763888, 18.330838], [2.65248, 9.76128, 0.081125], [4.250468, -0.036463, 10.671312], [4.255908, 0.028659, 13.735035], [4.265023, 0.043394, 16.791307], [4.25928, 0.029895, 19.853703], [1.559914, 3.83804, 13.731642], [1.565979, 3.841297, 16.791307], [1.517841, 3.803812, 19.756433], [4.234217, 3.898355, 10.836917], [4.143766, 3.930933, 13.751386], [4.141781, 3.917431, 16.791307], [4.225164, 3.877233, 19.692969], [-1.314109, 7.841694, 13.721815], [-1.307177, 7.814649, 16.791307], [-1.290219, 7.874221, 19.855453], [1.261746, 7.963387, 10.61375], [1.269923, 7.904051, 13.726055], [1.268624, 7.890783, 16.791307], [1.25716, 7.926621, 19.856617], [-1.442578, 11.660386, 13.715117], [-1.430419, 11.688685, 16.791307], [-1.457396, 11.637913, 19.8626], [2.942204, 3.992819, 12.248834], [2.953961, 3.995037, 15.259082], [2.9391, 3.986012, 18.278344], [-0.119818, 7.776813, 12.186284], [-0.119357, 7.737042, 15.259082], [-0.113255, 7.770488, 18.3132], [-0.110026, 7.777345, 0.010497], [1.275417, 1.815787, 10.649764], [1.324671, 1.84563, 13.716148], [1.332341, 1.871003, 16.791307], [1.283433, 1.811916, 19.873497], [1.509469, 9.85968, 13.714016], [1.502263, 9.861077, 16.791307], [1.506876, 9.872794, 19.878993], [4.267265, 1.01147, 12.183591], [4.296075, 1.054039, 15.259082], [4.279703, 1.047215, 18.324349], [-1.489768, 10.642857, 12.184673], [-1.461471, 10.67804, 15.259082], [-1.468918, 10.667084, 18.313783], [-1.488358, 10.653573, 0.023403], [0.010913, 4.885138, 10.699713], [-0.009037, 4.822318, 13.726555], [-0.009773, 4.812001, 16.791307], [0.005254, 4.853623, 19.806412], [2.844739, 6.927683, 13.724895], [2.844377, 6.920079, 16.791307], [2.853426, 7.006279, 19.833606]]}}, "run_times": ["r²SCAN relaxation of a strained layer in the DFT code (20 atoms): 62 s on 16 vCPUs (AMD EPYC).", "r²SCAN bands and permittivity of a strained layer in the DFT code (20 atoms): 152 s on 16 vCPUs (AMD EPYC).", "r²SCAN, HSE06, dielectric-dependent hybrid and spin–orbit levels of a strained layer in the DFT code (20 atoms): 67 s on 16 vCPUs (AMD EPYC).", "r²SCAN relaxation of a strained layer in the DFT code (20 atoms): 20 s on 16 vCPUs (AMD EPYC).", "r²SCAN bands and permittivity of a strained layer in the DFT code (20 atoms): 316 s on 16 vCPUs (AMD EPYC).", "r²SCAN, HSE06, dielectric-dependent hybrid and spin–orbit levels of a strained layer in the DFT code (20 atoms): 64 s on 16 vCPUs (AMD EPYC).", "r²SCAN relaxation of the superlattice (140 atoms): 162 s on 16 vCPUs (Intel Xeon)."]}